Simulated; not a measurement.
{"material": "Ruddlesden–Popper Sr₂TiO₄, as a (001) film at +3% biaxial strain", "wanted": "its permittivity, soft modes and gap, as a capacitor's dielectric", "series": ["Ruddlesden–Popper Sr₂TiO₄, as a (001) film under biaxial strain: the strain changes", "Ruddlesden–Popper Srₙ₊₁TiₙO₃ₙ₊₁, as a (001) film at +3% biaxial strain: n changes"], "method": "Plane-wave PAW DFT in VASP 6.6.1 (a patched build, r10), at 0 K and without spin, in a neutral periodic cell, Sr₈Ti₄O₁₆. It has a cutoff of 600 eV, mostly the GW potentials, a correction for Pulay stress, and 8 k-points, moved a quarter of a step off Γ. The learned potential PET-MAD searched for distortions from 33 shaken starts, and PBEsol relaxed its lowest 2 minima and went on from the lowest. Each functional relaxed the atoms and the lattice itself, and went on downhill wherever a vibration at Γ was unstable, alone or with a strain, whose stiffness was taken from the learned potential. So only distortions with this cell's period were tried. The film is a bulk cell with no surfaces, which can stretch and shear out of its plane. Its strain is counted from the stress-free cell's lattice in the same functional, made tetragonal at its own volume, and is positive in tension. Force constants are by central differences: along all 81 directions in PBEsol, and along the soft and polar ones (18 in r²SCAN+rVV10 and 17 in the LDA) in the others, with PBEsol's between the rest. Optical permittivities and Born charges are by perturbation theory, which VASP doesn't have for meta-GGAs. So each permittivity that is labelled r²SCAN+rVV10 has that functional's structure and forces, but PBEsol's optical part and Born charges on that structure. For fields of 1 MV/cm, the atoms are relaxed at fixed strain under the field's forces on their zero-field Born charges, with the symmetry that the field leaves. Gaps are on a finer mesh through Γ. A hybrid's is for the r²SCAN+rVV10 structure, as PBEsol's gap there plus the hybrid's change from it on a coarse mesh. The dielectric-dependent hybrid is PBE0 with its share of exact exchange set to 1 over PBEsol's mean optical permittivity there. G₀W₀'s gap is likewise PBEsol's plus its change, from PBEsol's orbitals in the primitive cell, with full-frequency screening and the basis extrapolated from cutoffs of 250 and 400 eV.", "definitions": "Permittivities are relative and at fixed strain, for one domain with classical ions at 0 K, and have no part from moving walls, hopping defects or carriers. a, b and c are the conventional axes of the ideal Ruddlesden–Popper structure, as this cell deforms them. Where it shears them, values along a, b and c are along the three perpendicular directions that lie nearest to them. A mean is a third of the trace. A numerical range is for every force constant being 0.1 eV/Å² stiffer or softer, and a permittivity is given as over a value where a direction that carries a dipole is too flat to resolve. The permittivity between two fields is the change in electric displacement over the change in field, each applied to the relaxed cell. An axis's soft mode is the lowest transverse vibration that gives at least a tenth of the ions' permittivity along it, or else the one that gives most. Where several give about a tenth, a slight change in the forces can change which that is. Even with no strain, a film's plane can split equal vibrations, and so their share. A negative frequency is an imaginary one. A polar distortion is one that allows a polarisation which the ions on their ideal sites wouldn't, and may be only a dopant's off-centring. Shifts are from the nearest ideal sites, less the anions' mean shift. Their polarisation has no part from the electrons, and includes that of the atoms that move around a dopant or vacancy, which isn't ferroelectricity. Space groups hold within 0.012 Å, and coordinations are Hoppe's effective ones. A cell's framework is the bonds of the cations on Ti's sites, up to 1.3 times each one's mean length. The cell counts as its phase while it keeps most of the ideal framework's bonds, gains few others, and keeps roughly its shape, so it may be tilted, distorted, or rebuilt around a dopant.", "known_errors": ["Against measurements, where the first method is judged by marks that were set beforehand. In these checks alone, a cell with any polar distortion counts as having a 1/ε of 0, since none of the measured crystals is ferroelectric.", "1/ε of titanates and KTaO₃ at room temperature, in r²SCAN+rVV10, PBEsol and the LDA: 5 values are off by a mean 46%, 61% and 32%, or with signs −43%, −61% and −12% (mark 20%). That misses. Scored again afterwards, with each polar cell's own permittivity: 5 values are off by a mean 36%, 42% and 32%, or with signs −33%, −41% and −12%.", "1/ε of rutile, titanates and BaZrO₃ under 50 K, in r²SCAN+rVV10, PBEsol and the LDA: 6 values are off by a mean 32%, 49% and 31%, or with signs −27%, −49% and −2.7% (mark 20%). That misses.", "1/ε between undoped oxides or their axes, in r²SCAN+rVV10, PBEsol and the LDA: 20 changes are off by 23%, 24% and 26% of their mean size (mark 50%); the sign is right in 20, 20 and 20 of 20 (mark 80%). That passes. Scored again afterwards, with each polar cell's own permittivity: 20 changes are off by 24%, 26% and 26% of their mean size; the sign is right in 20, 19 and 20 of 20.", "Whether a crystal, alloy or strained film is ferroelectric when cold, in r²SCAN+rVV10, PBEsol and the LDA: it's right in 17, 15 and 17 of 19 (mark 80%). That passes.", "Anatase's soft mode under strain, with no measurement on strained rutile, in r²SCAN+rVV10, PBEsol and the LDA: 3 changes are off by 113%, 121% and 62% of their mean size (mark 50%); the sign is right in 3, 3 and 3 of 3 (mark 100%). That misses.", "SrTiO₃'s permittivity between ±1 MV/cm at room temperature, from a fit that is probably extrapolated, and which of two directions in rutile a field lowers more, in r²SCAN+rVV10, PBEsol and the LDA: 1 value is off by 39%, 54% and 17%, or with signs 39%, 54% and 17% (mark 30%); the sign is right in 1, 1 and 1 of 1 (mark 100%). That misses.", "Undoped oxides' soft modes at room temperature, in r²SCAN+rVV10, PBEsol and the LDA: 11 values are off by a mean 17%, 27% and 15%, or with signs −14%, −27% and −9% (mark 15%). That misses.", "Lattice constants from rutile to RuO₂, IrO₂ and SnO₂, in r²SCAN+rVV10, PBEsol and the LDA: 6 changes are off by 10%, 17% and 16% of their mean size (mark 20%); the sign is right in 6, 6 and 6 of 6 (mark 100%). That passes.", "Undoped oxides' lattice constants at room temperature, in r²SCAN+rVV10, PBEsol and the LDA: 12 values are off by a mean 0.2%, 0.3% and 1.2%, or with signs −0.2%, −0.3% and −1.2% (mark 0.5%). That passes.", "Undoped oxides' optical permittivity, which for the first method is PBEsol's on its structure, in r²SCAN+rVV10, PBEsol and the LDA: 7 values are off by a mean 15%, 16% and 15%, or with signs 15%, 16% and 15% (mark 10%). That misses.", "Undoped oxides' gaps, mostly optical ones, in HSE06, the dielectric-dependent hybrid, r²SCAN+rVV10, PBEsol and the LDA: 18 values are off by a mean 8%, 6%, 29%, 42% and 40%, or with signs −2.6%, 3.0%, −29%, −42% and −40% (mark 10%); 11 changes are off by 38%, 20%, 38%, 48% and 43% of their mean size (mark 50%); the sign is right in 10, 11, 10, 9 and 10 of 11 (mark 80%). That passes.", "A ferroelectric cell's permittivity is that of one frozen domain. So a dopant or strain that makes it more polar can lower it here, and yet raise it at room temperature, by bringing the Curie point nearer. No such permittivity has a check against measurements.", "A finer k-mesh moved a soft mode's force constant by up to 0.1 eV/Å² in rutile, anatase and SrTiO₃, which is about 3% of a permittivity of 100, and 30% of one of 1,000. Equivalent axes can differ by as much. Four cases were repeated whole on finer meshes, which moved their gaps by under 1%.", "In the first 63 repeats in Quantum ESPRESSO, with other potentials, PBEsol's 1/ε differed by a median 3%. Soft crystals differed more: KTaO₃'s permittivity was about 330 here and 2,500 there, and BaO's 109 and 75.", "The learned potential slightly favours polar forms. Of the first 135 cells that were searched again from another seed, two ended lower, by 1 and 4 meV per formula unit. "], "doubts": ["Some of these results are doubtful; see the notes after them."], "static_permittivity_normal_to_the_film": {"r²SCAN+rVV10": 16.2, "PBEsol": 16.8, "LDA": 15.9}, "static_permittivity_along_a_b_c": {"r²SCAN+rVV10": [114, 114, 16.2], "PBEsol": [69.8, 69.8, 16.8], "LDA": [93.4, 93.4, 15.9]}, "mean_static_permittivity": {"r²SCAN+rVV10": 81.7, "PBEsol": 52.1, "LDA": 67.6}, "principal_static_permittivities": {"r²SCAN+rVV10": [16.2, 72.5, 156], "PBEsol": [16.8, 56.4, 83.1], "LDA": [15.9, 77.2, 110]}, "optical_permittivity_along_a_b_c": {"PBEsol on the r²SCAN+rVV10 structure": [4.9, 4.9, 4.8], "PBEsol": [4.85, 4.85, 4.77], "LDA": [4.93, 4.93, 4.82]}, "normal to the film": {"static_permittivity's_numerical_range": {"r²SCAN+rVV10": [16.1, 16.3], "PBEsol": [16.6, 16.9], "LDA": [15.8, 16.0]}, "permittivity_between_fields_of_±1_MV_per_cm": {"r²SCAN+rVV10": 16.2, "PBEsol": 16.8, "LDA": 15.9}, "polarisation_gained_in_each_field_uC_per_cm2": {"r²SCAN+rVV10": [1.35, 1.35], "PBEsol": [1.4, 1.4], "LDA": [1.32, 1.32]}, "energy_stored_in_each_field_J_per_cm3": {"r²SCAN+rVV10": [0.67, 0.67], "PBEsol": [0.7, 0.7], "LDA": [0.66, 0.66]}}, "soft_mode_along_a_b_c_per_cm": {"r²SCAN+rVV10": [83, 83, 220], "PBEsol": [112, 112, 211], "LDA": [102, 102, 223]}, "its_share_of_the_ions'_permittivity": {"r²SCAN+rVV10": [0.63, 0.63, 0.31], "PBEsol": [0.45, 0.45, 0.33], "LDA": [0.46, 0.46, 0.31]}, "the_cell's_lowest_and_highest_optical_vibration_per_cm": {"PBEsol": [60, 752]}, "gap_eV": {"r²SCAN+rVV10": 2.46, "PBEsol": 2.15, "LDA": 2.04, "HSE06": 3.59, "dielectric-dependent hybrid": 3.92, "G₀W₀": 4.24}, "dielectric-dependent_hybrid's_share_of_exact_exchange": 0.205, "space_group": {"r²SCAN+rVV10": "Fmm2, with a polar distortion", "PBEsol": "Aea2, with a polar distortion", "LDA": "Aea2, with a polar distortion"}, "a_b_c_A": {"r²SCAN+rVV10": [3.992, 3.992, 12.314], "PBEsol": [3.988, 3.988, 12.234], "LDA": [3.949, 3.949, 12.121]}, "angles_deg": {"r²SCAN+rVV10": [90.0, 90.0, 90.0], "PBEsol": [90.0, 90.0, 90.0], "LDA": [90.0, 90.0, 90.0]}, "volume_per_formula_unit_A3": {"r²SCAN+rVV10": 98.13, "PBEsol": 97.29, "LDA": 94.53}, "mean_polar_shift_of_Ti_along_a_b_c_A": {"r²SCAN+rVV10": [-0.081, 0.081, 0.0], "PBEsol": [-0.098, 0.098, 0.0], "LDA": [-0.078, 0.078, 0.0]}, "polarisation_of_the_ions'_shifts_by_formal_charges_uC_per_cm2": {"r²SCAN+rVV10": 13.2, "PBEsol": 16.8, "LDA": 13.8}, "mean_angle_at_the_anions_that_join_octahedra_deg": {"r²SCAN+rVV10": 177.1, "PBEsol": 174.9, "LDA": 175.7}, "saddles_that_it_left": {"PBEsol": ["Fmm2, with a vibration of 47i per cm, for a gain of 1.80 meV per formula unit"]}, "as_a_film": {"normal_along_a_b_c": [0.0, 0.0, 1.0], "mean_stress_in_the_plane_GPa": {"r²SCAN+rVV10": 6.4, "PBEsol": 5.3, "LDA": 6.5}, "energy_over_the_stress-free_cell_meV_per_formula_unit": {"r²SCAN+rVV10": 132.1, "PBEsol": 118.4, "LDA": 134.8}}, "what_explains_them_in_r²SCAN+rVV10": {"by_element": {"Sr": {"mean_bond_A": 2.673, "shortest_bond_A": 2.441, "coordination": 8.2, "largest_shift_A": 0.09, "mean_PBEsol_born_charge_along_a_b_c_e": [2.36, 2.36, 2.74]}, "Ti": {"mean_bond_A": 1.968, "shortest_bond_A": 1.916, "coordination": 5.8, "largest_shift_A": 0.11, "mean_PBEsol_born_charge_along_a_b_c_e": [6.3, 6.3, 5.3]}, "O": {"largest_shift_A": 0.05, "mean_PBEsol_born_charge_along_a_b_c_e": [-2.76, -2.76, -2.69]}}, "framework's_bonds": {"ideal": 24, "lost": 0, "new": 0}, "valence_edge": {"over_the_mean_potential_at_the_oxygen_cores_eV": 121.88, "elements'_shares": {"O": 0.98}}, "conduction_edge": {"over_the_mean_potential_at_the_oxygen_cores_eV": 124.34, "elements'_shares": {"Ti": 0.91, "O": 0.05}}}, "changes": {"from": "Ruddlesden–Popper Sr₂TiO₄, as a (001) film at 0% biaxial strain", "1000 over the static permittivity normal to the film": {"r²SCAN+rVV10": 8.6, "PBEsol": 9.3, "LDA": 8.8, "methods_agree_on_the_sign": "yes"}, "1000 over the mean static permittivity": {"r²SCAN+rVV10": -6.6, "PBEsol": 3.8, "LDA": -4.8, "methods_agree_on_the_sign": "no"}, "the permittivity between fields of ±1 MV/cm normal to the film": {"r²SCAN+rVV10": -2.7, "PBEsol": -3.0, "LDA": -2.6, "methods_agree_on_the_sign": "yes"}, "the gap, in eV": {"r²SCAN+rVV10": 0.03, "PBEsol": 0.15, "LDA": 0.05, "HSE06": 0.04, "dielectric-dependent hybrid": 0.1, "methods_agree_on_the_sign": "yes"}}, "r²SCAN+rVV10_structure": {"cell_A": [[3.992, 3.992, 0.0], [3.992, -3.992, 0.0], [0.0, 0.0, -12.314]], "fractional_positions": {"Sr": "0.0000 0.4919 0.1437; 0.0000 0.4919 0.8563; 0.5000 0.9919 0.1437; 0.5000 0.9919 0.8563; 0.0000 0.9919 0.6437; 0.0000 0.9919 0.3563; 0.5000 0.4919 0.6437; 0.5000 0.4919 0.3563", "Ti": "0.0000 0.4870 0.5000; 0.5000 0.9870 0.5000; 0.0000 0.9870 0.0000; 0.5000 0.4870 0.0000", "O": "0.0000 0.5111 0.6583; 0.0000 0.5111 0.3417; 0.2463 0.2535 0.5000; 0.0000 0.0111 0.1583; 0.0000 0.0111 0.8417; 0.5000 0.0111 0.6583; 0.5000 0.0111 0.3417; 0.2537 0.2535 0.0000; 0.2537 0.7535 0.5000; 0.2463 0.7535 0.0000; 0.7537 0.2535 0.5000; 0.7463 0.7535 0.5000; 0.5000 0.5111 0.1583; 0.5000 0.5111 0.8417; 0.7537 0.7535 0.0000; 0.7463 0.2535 0.0000"}}, "notes_on_the_results": {"doubts": ["The functionals end in different space groups, which adds to their differences.", "In r²SCAN+rVV10, PBEsol and the LDA the cell is polar, so its permittivity may be a frozen ferroelectric's, and far from that at room temperature."]}, "run_times": ["a search with the learned potential PET-MAD, 2 runs (28 atoms): 77 to 114 s each on 16 vCPUs (AMD EPYC).", "PBEsol relaxation in VASP, 6 runs (28 atoms): 202 to 435 s each on 16 vCPUs (AMD EPYC, Intel Xeon).", "PBEsol forces on displaced atoms in VASP, 5 runs (28 atoms): 574 to 1,630 s each on 16 vCPUs (AMD EPYC, Intel Xeon).", "r²SCAN+rVV10 relaxation in VASP, 3 runs (28 atoms): 786 to 1,341 s each on 16 vCPUs (AMD EPYC).", "PBEsol permittivity and Born charges by perturbation theory in VASP, 3 runs (28 atoms): 1,015 to 2,851 s each on 16 vCPUs (AMD EPYC).", "r²SCAN+rVV10 forces on displaced atoms in VASP, 4 runs (28 atoms): 754 to 1,446 s each on 16 vCPUs (AMD EPYC).", "r²SCAN+rVV10 relaxation under constant forces in VASP (28 atoms): 733 s on 16 vCPUs (AMD EPYC).", "r²SCAN+rVV10 levels on a fine mesh in VASP (28 atoms): 596 s on 16 vCPUs (AMD EPYC).", "PBEsol relaxation under constant forces in VASP (28 atoms): 233 s on 16 vCPUs (AMD EPYC).", "PBEsol levels on a fine mesh in VASP, 3 runs (28 atoms): 165 to 324 s each on 16 vCPUs (AMD EPYC, Intel Xeon).", "LDA relaxation in VASP, 2 runs (28 atoms): 254 to 342 s each on 16 vCPUs (AMD EPYC).", "LDA forces on displaced atoms in VASP, 2 runs (28 atoms): 329 to 877 s each on 16 vCPUs (AMD EPYC, Intel Xeon).", "LDA permittivity and Born charges by perturbation theory in VASP (28 atoms): 1,047 s on 16 vCPUs (AMD EPYC).", "LDA relaxation under constant forces in VASP (28 atoms): 208 s on 16 vCPUs (AMD EPYC).", "LDA levels on a fine mesh in VASP (28 atoms): 243 s on 16 vCPUs (AMD EPYC).", "HSE06 single point in VASP, 2 runs (28 atoms): 678 to 896 s each on 32 vCPUs (AMD EPYC, Intel Xeon).", "dielectric-dependent hybrid single point in VASP (28 atoms): 685 s on 32 vCPUs (Intel Xeon).", "PBEsol levels corrected by G₀W₀ in VASP (7 atoms): 7,310 s on 32 vCPUs (AMD EPYC)."]}